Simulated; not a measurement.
{"formula": "RuSb2", "space_group": "Pnnm", "property": "effective masses", "method": {"name": "r²SCAN without spin–orbit coupling or phonons, as the bare bands' conductivity masses, averaged over each edge's carriers at 300 K", "program": "The DFT code and BoltzTraP2 26.3.1", "known_error": "We have no test on the edges of a gap that may lie between d levels, whose masses depend strongly on the functional."}, "notes": ["A carrier's mass is the harmonic mean over directions.", "The distance to the next band is the least at one k-point, among the states within 0.1 eV of the edge.", "Spin–orbit coupling on its heavy atoms can change the masses markedly.", "Spin–orbit coupling splits a degenerate valence top, and can make the holes' density-of-states mass lighter.", "Coordinates of k are in the reciprocal axes of the conventional cell."], "caution": "Some of these results are doubtful; see the notes after them.", "structure": {"cell": {"a": 5.979, "b": 6.714, "c": 3.214}, "sites": [["Ru", "2a", 0, 0, 0], ["Sb", "4g", 0.1825, 0.3588, 0]], "relaxed_in": "r²SCAN", "starting_structure": "a measured one from the Crystallography Open Database"}, "values": {"electron_mass_mₑ": 0.74, "electron_masses_by_direction_mₑ": {"along a": 0.54, "along c": 0.6, "along b": 1.8}, "electron_density_of_states_mass_mₑ": 1.3, "effective_density_of_conduction_states_at_300_K_per_cm3": 3.8e+19, "conduction_bottom_at": "near k = (0, 0, 0.28)", "distance_to_the_next_conduction_band_eV": 0.51, "hole_mass_mₑ": 0.44, "hole_masses_by_direction_mₑ": {"along b": 0.36, "along a": 0.39, "along c": 0.67}, "hole_density_of_states_mass_mₑ": 0.7, "effective_density_of_valence_states_at_300_K_per_cm3": 1.5e+19, "valence_top_at": "zone-boundary point k = (0.5, 0.5, 0.5)", "distance_to_the_next_valence_band_eV": 0.0}, "ground_state": {"method": "r²SCAN", "program": "dft", "energy_above_hull_meV_per_atom": 0, "magnetic_order": "none"}, "notes_on_the_results": {"notes": ["Two bands meet at the valence top.", "The gap of these bands, 0.15 eV, is well under HSE06's with spin–orbit coupling, 0.52, but HSE06 can overstate the gaps of such compounds, so either may be the nearer.", "The remaining notes are on the crystal's structure and ground state.", "In r²SCAN, a gap as narrow as this crystal's is often half the real one, or less."]}, "run_times": {"this_property": ["r²SCAN single point with band energies, 3 runs (6 atoms, 168 k-points): from 11 s (bands at 48 k-points) to 29 s (bands at 260 k-points) on 4 vCPUs, summing to 57 s.", "r²SCAN single point with band energies, 3 runs (6 atoms, 168 k-points): from 5 s (bands at 287 k-points) to 7 s (bands at 320 k-points) on 16 vCPUs (AMD EPYC), summing to 17 s.", "BoltzTraP2, band interpolation and Boltzmann transport (6 atoms, 4 bands, 639 irreducible k-points): 31 s on 4 vCPUs (Intel Xeon).", "Together these used 10 vCPU-minutes."]}}